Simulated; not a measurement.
{"formula": "RbI", "space_group": "Fm-3m", "property": "relaxed structure and ground state", "method": {"name": "r²SCAN", "program": "VASP 6.6.1", "in_general": "The crystal is relaxed with density functional theory in VASP, a plane-wave PAW code, using r²SCAN, a meta-GGA functional, with spin. DFT starts from a learned potential's guess (PET-MAD or PET-OMat) where that lies near the starting structure, and from the starting structure too where the guess goes far. A few collinear magnetic orders are tried wherever a moment survives, and the relaxation keeps the starting symmetry unless such an order lowers it. All this is at 0 K, for perfectly ordered crystals, without zero-point energy, spin–orbit coupling, a Hubbard U or long-range dispersion forces. VASP gives the energies, forces and stresses, and our own optimiser moves the atoms and the cell, with the stress corrected for the finite cutoff.", "caveats": ["Spin–orbit coupling, which is left out, may narrow this gap. In our tests on 207 iodides, pooled over methods from PBE and r²SCAN to hybrids and G₀W₀, it took 0.2 eV off the gap in the median, and up to 0.5."]}, "values": {"volume_Å3_per_atom": 50.73, "density_g_per_cm3": 3.48, "formation_energy_eV_per_atom": -1.726, "cohesive_energy_eV_per_atom": 2.72, "band_gap_eV": 4.44, "least_direct_gap_eV": 4.44, "magnetic_order": "none"}, "structure": {"cell": {"a": 7.404}, "sites": [["Rb", "4a", 0, 0, 0], ["I", "4b", 0.5, 0.5, 0.5]], "relaxed_in": "r²SCAN", "starting_structure": "a measured one from the Crystallography Open Database", "before_relaxation": {"space_group": "Fm-3m", "cell": {"a": 7.329}, "sites": [["Rb", "4a", 0, 0, 0], ["I", "4b", 0.5, 0.5, 0.5]]}}, "measured": ["Measured at an unlisted temperature: a = 7.342 Å (Wyckoff, Crystal Structures, volume 1, 1963; COD 9008710). The relaxed volume is 2.5% larger.", "The calculation began from the structure of COD 9009738 (the Crystallography Open Database).", "That cell is probably in kX units, and so 0.2% too short, which makes its volume 0.6% too small."], "notes_on_the_results": {"notes": ["Relaxed RbI: space group Fm-3m, 2 atoms in the primitive cell, 50.73 Å³ per atom, 3.48 g/cm³", "Neighbours: Rb has 6 I at 3.70 Å [RbI₆ octahedron]. I has 6 Rb at 3.70 Å.", "Formation energy: −1.726 eV per atom, from bcc Rb (space group Im-3m) and solid I₂ (space group Cmce).", "Cohesive energy: 2.72 eV per atom, from free atoms. The elements' own are Rb 0.75, I 1.25. These all leave out spin–orbit coupling, which usually lowers a free atom's energy more than a bound one's, and so would probably lower the crystal's cohesive energy by up to about 0.16 eV per atom.", "Magnetism: no moments survive from a start with parallel spins.", "Band gap (r²SCAN): 4.44 eV, direct, at Γ. Spin–orbit coupling, which is left out, may narrow this gap. In our tests on 207 iodides, pooled over methods from PBE and r²SCAN to hybrids and G₀W₀, it took 0.2 eV off the gap in the median, and up to 0.5."]}, "run_times": {"this_calculation": ["VASP, r²SCAN single point (2 atoms, 4×4×4 k-mesh, spin-polarised, light settings): 52 s on 4 vCPUs (AMD EPYC).", "The learned potential PET-OMat, finite-difference Hessian to precondition DFT's relaxation, 2 runs (2 atoms): 6 to 7 s each on 4 vCPUs (AMD EPYC).", "VASP, r²SCAN relaxation, 2 runs (2 atoms, 3 steps): 44 s (4×4×4 k-mesh) and 77 s (6×6×6 k-mesh) on 4 vCPUs (AMD EPYC).", "VASP, r²SCAN single point with band energies (2 atoms, 5×5×5 k-mesh, bands at 31 k-points): 44 s on 4 vCPUs (AMD EPYC).", "Together these used 15 vCPU-minutes."]}}